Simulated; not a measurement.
{"material": "R-3m GeSb₂Te₄(0001) on R-3c InF₃(01-12)", "family": "junctions of semiconductors and insulators", "design": {"substrate": "InF3", "film": "GeSb2Te4", "fit": 1}, "method": "One abrupt interface between two stoichiometric slabs in vacuum, at 0 K, with the film strained to the substrate. Indices are on the axes of each space group's standard setting. Each crystal was relaxed beforehand in r²SCAN+rVV10 in VASP. The learned potential PET-MAD ranked its faces and endings, and with D3 chose the arrangement, and but for magnetic metals and some other magnets set the film's thinning and inner displacements and each slab's far face, which DFT holds as they are. r²SCAN+rVV10 in our DFT code (PAW, 480 eV, dipole correction) relaxed up to 6 Å on each side of the interface, and the same atoms of each slab alone, for up to three pairs of endings. The values are those of the pair with the highest work of separation less the cost of its two cuts, which is the potential's less what the bare slabs gain in DFT. Band edges are those of the unstrained bulk crystals in HSE06, plus any spin–orbit shift, lined up by the atoms' potentials in each slab's middle, and followed to the interface along any field there. The spin–orbit shifts of GeSb₂Te₄ are HSE06's own, on that build. They're how far the whole zone's edges move, against the mean potential, when the coupling is turned on. The spin–orbit shifts of InF₃ are from r²SCAN in VASP.", "check_against_measurements": {"summary": "The valence offsets were compared with published measurements on 103 pairs, whatever face was measured, and the conduction offsets on 40, many of them derived from measured gaps. They were 0.91 and 0.93 eV off (root mean square). Half of the valence offsets were within 0.38 eV, but 19 missed by over 1 eV, and the worst by 3.9 eV. Sorted afterwards, those with a face that is said to be made neutral by a partly filled plane, or with a warning of a field, did no better than predicting no change, and those with a gap of over 6 eV were about 1.2 eV off. The work and the dipole are unchecked. About a fifth of the library was added after this comparison: most of its magnets, ordered alloys and semimetals, every crystal of over 24 atoms, and those with Pr, Nd or a noble gas.", "properties": {"valence offset": {"bar": "missed, with a mean error in a change of 0.92 eV, against a bar of 0.35 and 1.76 for predicting no change", "least_change_taken_as_resolved": "0.95 eV"}, "conduction offset": {"bar": "missed, with a mean error in a change of 0.70 eV, against a bar of 0.35 and 1.42 for predicting no change", "least_change_taken_as_resolved": "0.95 eV"}}}, "known_limit": "Our DFT code often warns that a k-mesh, which is shifted off Γ, lacks the crystal's symmetry. For 107 bulk crystals with that warning, the HSE06 gaps were within 0.1 eV of VASP's. Its effect on the slabs is untested.", "warnings": ["GeSb₂Te₄ is a small ordered cell, which stands for a crystal whose mixed atoms are usually disordered. Its gap and band edges may differ from a random one's by a few tenths of an eV.", "Nothing tests how far the two crystals would react in time, or whether this interface could be grown. Other faces, endings or oxygen contents can give very different values."], "caution": "Some of these results are doubtful; see the notes after them.", "substrate": {"formula": "InF3", "space_group": "R-3c", "lattice_lengths_A": [5.083, 5.083, 14.821], "face": "(01-12)", "cells_in_the_ending": 1, "outer_planes_before_relaxing": "F, F₂ at 1.3 Å, In₂ at 1.9 Å, F₂ at 2.5 Å (the cut goes through a plane of F₂, and leaves it partly filled, with F)", "on_the_relaxed_bare_face": "each element's outermost atom lies at a depth of 0.0 Å for F and 1.3 Å for In", "hse06_gap_eV": 6.44, "r2scan_rvv10_gap_without_spin_orbit_coupling_eV": 5.04, "spin_orbit_coupling_included": true, "bare_ionisation_energy_eV": 10.74, "bare_electron_affinity_eV": 4.3}, "film": {"formula": "GeSb2Te4", "space_group": "R-3m", "lattice_lengths_A": [4.26, 4.26, 41.25], "face": "(0001)", "cells_in_the_ending": 1, "outer_planes_before_relaxing": "Te, Sb at 1.7 Å", "on_the_relaxed_bare_face": "each element's outermost atom lies at a depth of 0.0 Å for Te, 1.6 Å for Sb and 5.2 Å for Ge", "note": "The lattice lengths are the unstrained crystal's, and the bare levels the strained film's.", "hse06_gap_eV": 0.12, "r2scan_rvv10_gap_without_spin_orbit_coupling_eV": 0.31, "spin_orbit_coupling_included": true, "bare_ionisation_energy_eV": 4.69, "bare_electron_affinity_eV": 4.57}, "fit": "7 cells of GeSb₂Te₄(0001) on 4 of InF₃(01-12), with [5-4-10] along [01-1-1], in 116.8 Å² and 258 atoms; the film is strained by +4.2% and +2.0% in the plane and −3.6% along its normal", "values": {"valence_offset_eV": 5.82, "conduction_offset_eV": -0.5, "work_of_separation_J_per_m2": 0.12, "shortest_distance_across_A": 2.73, "interface_dipole_eV": -0.23, "alignment": "straddling (type I), with the lower conduction edge in GeSb₂Te₄ and the higher valence edge in GeSb₂Te₄"}, "standard_errors": {}, "definitions": {"valence_offset_eV": "The film's valence edge less the substrate's.", "conduction_offset_eV": "The film's conduction edge less the substrate's.", "work_of_separation_J_per_m2": "The energy to part the interface into two relaxed slabs, with the film still strained.", "shortest_distance_across_A": "The shortest distance between an atom of the substrate and one of the film.", "interface_dipole_eV": "How far joining raises the film's levels against the substrate's, from where a common vacuum level puts them."}, "search": ["the learned potential PET-MAD, with D3's dispersion, relaxed 32 placings, and has a work of separation of 0.28 J/m² for this one", "InF₃ ends, before relaxing and in one cell of its face, in F, F₂ at 1.3 Å, In₂ at 1.9 Å, F₂ at 2.5 Å (the cut goes through a plane of F₂, and leaves it partly filled, with F)", "GeSb₂Te₄ ends, before relaxing and in one cell of its face, in Te, Sb at 1.7 Å"], "other_endings": [], "bonding": "shortest distance across 2.73 Å (Te–F, the film's atom first); contacts within 1.17 times their covalent radii and 0.7 Å of both atoms' shortest: Te–In 2.6 per nm² at 3.10–3.17 Å", "structure": {"cell_A": [[0.0, 11.492, 0.0], [-10.165, -5.746, 0.0], [0.0, 0.0, 57.6]], "symbols": "F F F In In F F F F F F In In F F F F F F In In F F F F F F In In F F F F F F In In F F F F F F In In F F F F F F In In F F F F F F In In F F F F F F In In F F F F F F In In F F F F F F In In F F F F F F In In F F F F F F In In F F F F F F In In F F F F F F In In F F F F F F In In F F F F F F In In F F F F F F In In F F F F F F In In F F F F F F In In F F F Te Sb Te Ge Te Sb Te Te Sb Te Ge Te Sb Te Te Sb Te Ge Te Sb Te Te Sb Te Ge Te Sb Te Te Sb Te Ge Te Sb Te Te Sb Te Ge Te Sb Te Te Sb Te Ge Te Sb Te Te Sb Te Ge Te Sb Te Te Sb Te Ge Te Sb Te Te Sb Te Ge Te Sb Te Te Sb Te Ge Te Sb Te Te Sb Te Ge Te Sb Te Te Sb Te Ge Te Sb Te Te Sb Te Ge Te Sb Te", "substrate_atoms": 160, "positions_from_the_learned_potential_A": [[-3.43, 5.46, 6.55], [-0.82, 0.68, 7.81], [-1.53, 3.51, 7.72], [-2.54, 5.3, 8.27], [-5.11, 2.41, 8.52], [-4.16, 4.13, 9.0], [-3.38, 1.41, 8.93], [-0.89, 2.15, 10.37], [-1.83, 5.04, 10.24], [-3.43, 2.97, 11.6], [-4.21, 0.09, 11.6], [-5.08, 1.88, 12.2], [-2.54, 4.75, 12.2], [-1.67, 0.8, 12.8], [-0.87, 3.67, 12.8], [-3.35, 4.44, 14.1], [-4.28, 1.56, 14.1], [-0.87, 5.2, 15.39], [-1.67, 2.33, 15.39], [-2.54, 4.12, 15.99], [-5.08, 1.25, 15.99], [-4.21, 3.04, 16.59], [-3.41, 0.17, 16.59], [-0.81, 0.94, 17.88], [-1.74, 3.81, 17.88], [-3.41, 1.71, 19.17], [-4.21, 4.58, 19.17], [-5.09, 0.63, 19.7], [-2.54, 3.5, 19.76], [-1.6, 5.24, 20.44], [-0.93, 2.34, 20.45], [-3.36, 3.2, 21.71], [-4.16, 0.35, 21.56], [-0.98, 3.96, 22.9], [-1.82, 0.95, 23.15], [-2.63, 2.86, 23.61], [-5.09, -0.01, 23.3], [-4.32, 1.7, 24.14], [-3.67, 4.61, 24.25], [-1.72, 2.9, 25.38], [-3.43, -0.28, 6.55], [-0.82, 6.42, 7.81], [-1.53, 9.26, 7.72], [-2.54, -0.44, 8.27], [-5.11, 8.15, 8.52], [-4.16, -1.61, 9.0], [-3.38, 7.16, 8.93], [-0.89, 7.89, 10.37], [-1.83, -0.71, 10.24], [-3.43, 8.71, 11.6], [-4.21, 5.84, 11.6], [-5.08, 7.62, 12.2], [-2.54, -1.0, 12.2], [-1.67, 6.54, 12.8], [-0.87, 9.41, 12.8], [-3.35, -1.31, 14.1], [-4.28, 7.31, 14.1], [-0.87, 10.95, 15.39], [-1.67, 8.08, 15.39], [-2.54, 9.87, 15.99], [-5.08, 7.0, 15.99], [-4.21, 8.79, 16.59], [-3.41, 5.92, 16.59], [-0.81, 6.68, 17.88], [-1.74, 9.56, 17.88], [-3.41, 7.45, 19.17], [-4.21, -1.17, 19.17], [-5.09, 6.37, 19.7], [-2.54, 9.24, 19.77], [-1.56, -0.55, 20.5], [-0.92, 8.1, 20.45], [-3.31, 8.96, 21.76], [-4.2, 6.1, 21.59], [-1.0, 9.66, 23.26], [-1.8, 6.7, 23.21], [-2.72, 8.54, 23.71], [-5.15, 5.68, 23.32], [-4.45, 7.42, 24.15], [-3.67, -1.12, 24.28], [-2.16, 8.3, 25.61], [-8.52, -0.28, 6.55], [-5.9, 6.42, 7.81], [-6.62, -2.23, 7.72], [-7.62, -0.44, 8.27], [-0.03, 2.41, 8.52], [-9.24, -1.61, 9.0], [-8.46, -4.33, 8.93], [-5.97, 7.89, 10.37], [-6.92, -0.71, 10.24], [-8.51, -2.78, 11.6], [-9.29, 5.84, 11.6], [-10.17, -3.87, 12.2], [-7.62, -1.0, 12.2], [-6.76, 6.54, 12.8], [-5.95, -2.08, 12.8], [-8.43, -1.31, 14.1], [-9.36, -4.18, 14.1], [-5.95, -0.54, 15.39], [-6.76, -3.42, 15.39], [-7.62, -1.62, 15.99], [-10.17, -4.5, 15.99], [-9.3, -2.7, 16.59], [-8.49, 5.92, 16.59], [-5.89, 6.68, 17.88], [-6.82, -1.94, 17.88], [-8.49, -4.04, 19.17], [-9.3, -1.17, 19.17], [-0.01, 0.62, 19.7], [-7.62, -2.25, 19.76], [-6.66, -0.52, 20.48], [-6.0, 8.1, 20.44], [-8.41, -2.52, 21.72], [-9.26, 6.08, 21.56], [-6.07, -1.78, 23.11], [-6.91, 6.68, 23.06], [-7.74, -2.95, 23.63], [-0.04, 11.45, 23.29], [-9.46, -4.07, 24.11], [-8.77, -1.18, 24.28], [-6.98, -3.18, 25.46], [-8.52, 5.46, 6.55], [-5.9, 0.68, 7.81], [-6.62, 3.51, 7.72], [-7.62, 5.3, 8.27], [-0.03, 8.15, 8.52], [-9.24, 4.13, 9.0], [-8.46, 1.41, 8.93], [-5.97, 2.15, 10.37], [-6.92, 5.04, 10.24], [-8.51, 2.97, 11.6], [-9.29, 0.09, 11.6], [-10.17, 1.88, 12.2], [-7.62, 4.75, 12.2], [-6.76, 0.8, 12.8], [-5.95, 3.67, 12.8], [-8.43, 4.44, 14.1], [-9.36, 1.56, 14.1], [-5.95, 5.2, 15.39], [-6.76, 2.33, 15.39], [-7.62, 4.12, 15.99], [-10.17, 1.25, 15.99], [-9.3, 3.04, 16.59], [-8.49, 0.17, 16.59], [-5.89, 0.94, 17.88], [-6.82, 3.81, 17.88], [-8.49, 1.71, 19.17], [-9.3, 4.58, 19.17], [-0.01, 6.37, 19.7], [-7.62, 3.49, 19.76], [-6.66, 5.21, 20.47], [-6.02, 2.33, 20.46], [-8.45, 3.2, 21.73], [-9.27, 0.38, 21.59], [-6.07, 3.9, 23.05], [-6.89, 0.95, 23.22], [-7.78, 2.82, 23.65], [-0.03, 5.7, 23.34], [-9.45, 1.66, 24.21], [-8.72, 4.65, 24.22], [-7.06, 2.78, 25.51], [-2.75, -1.01, 51.05], [-0.34, 9.68, 49.41], [-0.84, 0.67, 47.45], [-2.77, -0.95, 45.82], [-0.36, 9.72, 44.16], [-2.3, 8.09, 42.22], [-2.79, -0.94, 40.58], [-0.35, 9.7, 37.8], [-0.83, 0.68, 36.17], [-2.78, -0.96, 34.22], [-0.35, 9.72, 32.57], [-2.25, 8.1, 31.01], [-2.84, -0.95, 29.0], [-0.37, 9.84, 27.38], [-10.01, 1.46, 51.05], [-7.6, 0.65, 49.41], [-8.1, 3.13, 47.45], [-10.04, 1.51, 45.82], [-7.62, 0.69, 44.16], [-9.56, -0.94, 42.22], [-10.05, 1.52, 40.58], [-7.61, 0.67, 37.8], [-8.09, 3.14, 36.17], [-10.04, 1.5, 34.22], [-7.62, 0.69, 32.57], [-9.61, -0.91, 30.98], [-10.08, 1.52, 28.98], [-7.63, 0.63, 27.37], [-4.21, 6.38, 51.05], [-1.79, 5.58, 49.41], [-2.29, 8.06, 47.45], [-4.23, 6.44, 45.82], [-1.82, 5.61, 44.16], [-3.75, 3.98, 42.22], [-4.24, 6.45, 40.58], [-1.8, 5.6, 37.8], [-2.29, 8.07, 36.17], [-4.23, 6.43, 34.22], [-1.81, 5.62, 32.57], [-3.82, 4.01, 31.0], [-4.3, 6.47, 28.99], [-1.81, 5.63, 27.36], [-7.11, -1.83, 51.05], [-4.69, -2.63, 49.41], [-5.19, -0.15, 47.45], [-7.13, -1.77, 45.82], [-4.72, -2.59, 44.16], [-6.66, 7.27, 42.22], [-7.15, -1.76, 40.58], [-4.71, -2.61, 37.8], [-5.19, -0.14, 36.17], [-7.14, -1.78, 34.22], [-4.71, -2.59, 32.57], [-6.6, 7.26, 31.03], [-7.18, -1.75, 28.98], [-4.77, -2.5, 27.39], [-1.3, 3.1, 51.05], [-9.05, -3.45, 49.41], [-9.55, -0.97, 47.45], [-1.32, 3.15, 45.82], [-9.08, -3.42, 44.16], [-0.85, 0.7, 42.22], [-1.34, 3.17, 40.58], [-9.06, -3.43, 37.8], [-9.55, -0.96, 36.17], [-1.33, 3.15, 34.22], [-9.07, -3.41, 32.57], [-0.81, 0.7, 31.0], [-1.36, 3.2, 28.97], [-9.2, -3.33, 27.4], [-5.66, 2.28, 51.05], [-3.24, 1.47, 49.41], [-3.74, 3.95, 47.45], [-5.68, 2.33, 45.82], [-3.27, 1.51, 44.16], [-5.2, -0.12, 42.22], [-5.7, 2.35, 40.58], [-3.26, 1.49, 37.8], [-3.74, 3.96, 36.17], [-5.69, 2.33, 34.22], [-3.26, 1.51, 32.57], [-5.22, -0.11, 30.98], [-5.71, 2.35, 28.97], [-3.34, 1.51, 27.42], [-8.56, 5.56, 51.05], [-6.15, 4.76, 49.41], [-6.64, 7.23, 47.45], [-8.58, 5.62, 45.82], [-6.17, 4.79, 44.16], [-8.11, 3.16, 42.22], [-8.6, 5.63, 40.58], [-6.16, 4.77, 37.8], [-6.64, 7.25, 36.17], [-8.59, 5.61, 34.22], [-6.16, 4.8, 32.57], [-8.13, 3.2, 31.0], [-8.67, 5.66, 28.99], [-6.12, 4.9, 27.35]], "relaxed_positions_A": [[-3.43, 5.46, 6.55], [-0.82, 0.68, 7.81], [-1.53, 3.51, 7.72], [-2.54, 5.3, 8.27], [-5.11, 2.41, 8.52], [-4.16, 4.13, 9.0], [-3.38, 1.41, 8.93], [-0.89, 2.15, 10.37], [-1.83, 5.04, 10.24], [-3.43, 2.97, 11.6], [-4.21, 0.09, 11.6], [-5.08, 1.88, 12.2], [-2.54, 4.75, 12.2], [-1.67, 0.8, 12.8], [-0.87, 3.67, 12.8], [-3.35, 4.44, 14.1], [-4.28, 1.56, 14.1], [-0.87, 5.2, 15.39], [-1.67, 2.33, 15.39], [-2.54, 4.12, 15.99], [-5.08, 1.25, 15.99], [-4.21, 3.04, 16.59], [-3.41, 0.17, 16.59], [-0.81, 0.94, 17.88], [-1.74, 3.81, 17.88], [-3.41, 1.71, 19.17], [-4.21, 4.58, 19.17], [-5.08, 0.62, 19.73], [-2.54, 3.5, 19.76], [-1.71, 5.31, 20.31], [-0.89, 2.4, 20.37], [-3.36, 3.12, 21.63], [-4.2, 0.32, 21.57], [-0.97, 4.07, 22.79], [-1.83, 0.96, 23.17], [-2.55, 2.91, 23.52], [-5.06, 0.05, 23.39], [-4.32, 1.84, 24.03], [-3.55, 4.64, 24.16], [-1.47, 2.95, 25.2], [-3.43, -0.28, 6.55], [-0.82, 6.42, 7.81], [-1.53, 9.26, 7.72], [-2.54, -0.44, 8.27], [-5.11, 8.15, 8.52], [-4.16, -1.61, 9.0], [-3.38, 7.16, 8.93], [-0.89, 7.89, 10.37], [-1.83, -0.71, 10.24], [-3.43, 8.71, 11.6], [-4.21, 5.84, 11.6], [-5.08, 7.62, 12.2], [-2.54, -1.0, 12.2], [-1.67, 6.54, 12.8], [-0.87, 9.41, 12.8], [-3.35, -1.31, 14.1], [-4.28, 7.31, 14.1], [-0.87, 10.95, 15.39], [-1.67, 8.08, 15.39], [-2.54, 9.87, 15.99], [-5.08, 7.0, 15.99], [-4.21, 8.79, 16.59], [-3.41, 5.92, 16.59], [-0.81, 6.68, 17.88], [-1.74, 9.56, 17.88], [-3.41, 7.45, 19.17], [-4.21, -1.17, 19.17], [-5.08, 6.36, 19.8], [-2.55, 9.24, 19.76], [-1.69, -0.46, 20.33], [-0.89, 8.16, 20.37], [-3.39, 8.97, 21.66], [-4.44, 6.03, 21.75], [-0.98, 9.67, 23.03], [-1.79, 6.79, 23.01], [-2.68, 8.57, 23.57], [-5.29, 5.69, 23.69], [-4.38, 7.51, 24.12], [-3.54, -1.05, 24.19], [-2.02, 8.39, 25.45], [-8.52, -0.28, 6.55], [-5.9, 6.42, 7.81], [-6.62, -2.23, 7.72], [-7.62, -0.44, 8.27], [-0.03, 2.41, 8.52], [-9.24, -1.61, 9.0], [-8.46, -4.33, 8.93], [-5.97, 7.89, 10.37], [-6.92, -0.71, 10.24], [-8.51, -2.78, 11.6], [-9.29, 5.84, 11.6], [-10.17, -3.87, 12.2], [-7.62, -1.0, 12.2], [-6.76, 6.54, 12.8], [-5.95, -2.08, 12.8], [-8.43, -1.31, 14.1], [-9.36, -4.18, 14.1], [-5.95, -0.54, 15.39], [-6.76, -3.42, 15.39], [-7.62, -1.62, 15.99], [-10.17, -4.5, 15.99], [-9.3, -2.7, 16.59], [-8.49, 5.92, 16.59], [-5.89, 6.68, 17.88], [-6.82, -1.94, 17.88], [-8.49, -4.04, 19.17], [-9.3, -1.17, 19.17], [0.0, 0.62, 19.78], [-7.62, -2.25, 19.76], [-6.72, -0.48, 20.39], [-5.95, 8.17, 20.36], [-8.42, -2.53, 21.65], [-9.55, 6.0, 21.73], [-6.02, -1.71, 23.06], [-6.87, 6.77, 22.89], [-7.68, -2.92, 23.54], [-0.11, 11.42, 23.68], [-9.41, -3.98, 24.04], [-8.65, -1.16, 24.22], [-6.8, -3.32, 25.29], [-8.52, 5.46, 6.55], [-5.9, 0.68, 7.81], [-6.62, 3.51, 7.72], [-7.62, 5.3, 8.27], [-0.03, 8.15, 8.52], [-9.24, 4.13, 9.0], [-8.46, 1.41, 8.93], [-5.97, 2.15, 10.37], [-6.92, 5.04, 10.24], [-8.51, 2.97, 11.6], [-9.29, 0.09, 11.6], [-10.17, 1.88, 12.2], [-7.62, 4.75, 12.2], [-6.76, 0.8, 12.8], [-5.95, 3.67, 12.8], [-8.43, 4.44, 14.1], [-9.36, 1.56, 14.1], [-5.95, 5.2, 15.39], [-6.76, 2.33, 15.39], [-7.62, 4.12, 15.99], [-10.17, 1.25, 15.99], [-9.3, 3.04, 16.59], [-8.49, 0.17, 16.59], [-5.89, 0.94, 17.88], [-6.82, 3.81, 17.88], [-8.49, 1.71, 19.17], [-9.3, 4.58, 19.17], [0.0, 6.37, 19.81], [-7.63, 3.49, 19.76], [-6.79, 5.3, 20.32], [-5.99, 2.37, 20.39], [-8.48, 3.12, 21.63], [-9.51, 0.34, 21.77], [-6.05, 3.95, 22.87], [-6.84, 0.97, 23.04], [-7.7, 2.84, 23.51], [-0.15, 5.73, 23.72], [-9.37, 1.78, 24.22], [-8.48, 4.7, 24.06], [-6.82, 2.8, 25.31], [-2.59, -0.84, 50.58], [-0.17, 9.85, 48.94], [-0.67, 0.83, 46.97], [-2.61, -0.79, 45.35], [-0.2, 9.88, 43.69], [-2.13, 8.25, 41.75], [-2.63, -0.77, 40.11], [-0.18, 9.86, 37.33], [-0.67, 0.84, 35.69], [-2.62, -0.79, 33.75], [-0.19, 9.89, 32.1], [-2.08, 8.23, 30.48], [-2.69, -0.79, 28.49], [-0.31, 10.26, 26.62], [-9.85, 1.62, 50.58], [-7.43, 0.82, 48.94], [-7.93, 3.3, 46.97], [-9.87, 1.68, 45.35], [-7.46, 0.85, 43.69], [-9.39, -0.78, 41.75], [-9.89, 1.69, 40.11], [-7.45, 0.84, 37.33], [-7.93, 3.31, 35.69], [-9.88, 1.67, 33.75], [-7.45, 0.86, 32.1], [-9.49, -0.66, 30.4], [-9.87, 1.53, 28.44], [-7.39, 0.68, 26.92], [-4.04, 6.55, 50.58], [-1.62, 5.74, 48.94], [-2.12, 8.22, 46.97], [-4.06, 6.6, 45.35], [-1.65, 5.78, 43.69], [-3.59, 4.15, 41.75], [-4.08, 6.61, 40.11], [-1.64, 5.76, 37.33], [-2.12, 8.23, 35.69], [-4.07, 6.59, 33.75], [-1.64, 5.78, 32.1], [-3.66, 4.15, 30.51], [-4.28, 6.7, 28.39], [-1.41, 5.71, 26.61], [-6.94, -1.66, 50.58], [-4.53, -2.47, 48.94], [-5.03, 0.01, 46.97], [-6.97, -1.61, 45.35], [-4.55, -2.43, 43.69], [-6.49, 7.43, 41.75], [-6.98, -1.59, 40.11], [-4.54, -2.45, 37.33], [-5.02, 0.02, 35.69], [-6.97, -1.61, 33.75], [-4.55, -2.43, 32.1], [-6.34, 7.34, 30.44], [-7.03, -1.62, 28.57], [-4.66, -2.27, 26.93], [-1.14, 3.26, 50.58], [-8.88, -3.29, 48.94], [-9.38, -0.81, 46.97], [-1.16, 3.32, 45.35], [-8.91, -3.25, 43.69], [-0.68, 0.87, 41.75], [-1.17, 3.33, 40.11], [-8.9, -3.27, 37.33], [-9.38, -0.8, 35.69], [-1.16, 3.31, 33.75], [-8.9, -3.25, 32.1], [-0.59, 0.91, 30.45], [-1.25, 3.35, 28.42], [-9.03, -3.11, 26.97], [-5.49, 2.44, 50.58], [-3.07, 1.64, 48.94], [-3.57, 4.12, 46.97], [-5.51, 2.5, 45.35], [-3.1, 1.67, 43.69], [-5.04, 0.04, 41.75], [-5.53, 2.51, 40.11], [-3.09, 1.66, 37.33], [-3.57, 4.13, 35.69], [-5.52, 2.49, 33.75], [-3.09, 1.68, 32.1], [-5.04, 0.13, 30.47], [-5.56, 2.43, 28.57], [-3.25, 1.63, 26.99], [-8.4, 5.72, 50.58], [-5.98, 4.92, 48.94], [-6.48, 7.4, 46.97], [-8.42, 5.78, 45.35], [-6.01, 4.96, 43.69], [-7.94, 3.33, 41.75], [-8.43, 5.79, 40.11], [-5.99, 4.94, 37.33], [-6.48, 7.41, 35.69], [-8.42, 5.77, 33.75], [-6.0, 4.96, 32.1], [-7.99, 3.31, 30.51], [-8.61, 5.89, 28.34], [-5.99, 5.16, 26.66]], "largest_force_eV_per_A": 0.033}, "notes_on_the_results": {"warnings": ["InF₃'s bare levels, and so the dipole, are those of its partly filled plane, and may be far from a real surface's. So may the line-up, where the crystals hardly bond.", "Spin–orbit coupling may close or invert GeSb₂Te₄'s gap, so its edges may be out by a few tenths of an eV.", "Alone, the slab of InF₃ has rearranged, moving an atom of F by 1.9 Å. Its bare levels are that slab's, and the work is measured against it.", "The calculated cell of InF₃ differs in shape from its measured one by over 5%, so the fit and the strains may not be the real crystal's.", "The comparison with measurements had no search of the whole zone, and took every spin–orbit shift from r²SCAN, so it doesn't test how the edges of GeSb₂Te₄ are found here."]}, "run_times": ["structure search with the learned potential PET-MAD and D3 (258 atoms): 877 s on 16 vCPUs (AMD EPYC).", "r²SCAN+rVV10 potentials and edges of a bulk crystal in our DFT code, 2 runs (7 to 8 atoms): 10 to 18 s each on 16 vCPUs (AMD EPYC, Intel Xeon).", "HSE06 band edges of a bulk crystal in our DFT code, 2 runs (7 to 8 atoms): 8 to 31 s each on 16 vCPUs (AMD EPYC, Intel Xeon).", "r²SCAN+rVV10 relaxation of a slab in our DFT code, 3 runs (98 to 258 atoms): 154 to 2,754 s each on 16 vCPUs (AMD EPYC, Intel Xeon).", "r²SCAN+rVV10 single point of a slab in our DFT code, 3 runs (98 to 258 atoms): 55 to 497 s each on 16 vCPUs (AMD EPYC, Intel Xeon).", "HSE06 band edges of InF₃, at listed points and over the zone, in our DFT code (8 atoms): 15 s on 16 vCPUs (Intel Xeon).", "HSE06 band edges of GeSb₂Te₄, at listed points and over the zone, in our DFT code (7 atoms): 35 s on 16 vCPUs (Intel Xeon).", "HSE06 band edges of GeSb₂Te₄ over the zone, without and with spin–orbit coupling, each started from r²SCAN, in our DFT code (7 atoms): 131 s on 16 vCPUs (Intel Xeon)."]}